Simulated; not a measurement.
{"formula": "ScAl7N8", "space_group": "Cm", "property": "a dopant's or impurity's charge states, levels and formation energy", "of": {"defect": "Ga on Al's site", "site": ["Al", "2a", 0.5068, 0, 0.0055]}, "series": ["Guests on Al's site in ScAl7N8 (Cm)", "Ga on Al's site in different crystals"], "results": {"r²SCAN": {"method": {"name": "r²SCAN supercell at one k-point, searched from several starting structures in PBEsol, corrected for its size, and set against HSE06's band edges, with the energies of the states that are stable or nearly so from a larger supercell of 128 atoms", "program": "VASP 6.6.1 for the supercells and the alignment of the band edges, and our DFT code for the host's permittivities, gap in HSE06 and competing phases, with our own scripts for the search, the relaxations and the size correction", "known_error": "As it's run here, against 16 measured levels of s and p elements on a site (12 in Si or Ge), this method was 0.09 eV off on average, or 7% of the gap (34% at worst), where guessing mid-gap is 31% off. That passed our mark. It gave no value for 2 more. The tests of the method as it's run here weren't blind: the calculation, and our rules for which values count, were refined after results on those cases had been seen, though nothing was fitted to them. Formation energies were checked only for 8 interstitial 3d metals in Si, and were 0.43 eV (16%) from measured ones on average, and mostly too low.", "formation_energies": "They are VASP's, all lowered by 0.06 eV, which is our DFT code's difference from it on single points at a charge of 0, each with its own elements. That is because VASP's PAW files here are lighter."}, "values": {"host_band_gap_in_HSE06_eV": 5.35, "stable_charges": [0], "transition_levels": [], "formation_energy_with_fermi_level_at_valence_band_top_eV": {"0": -0.01, "-1": 5.57, "-2": 11.02, "-3": 16.88}, "formation_energy_with_fermi_level_in_mid_gap_eV": -0.01, "growth_for_these_energies": {"favours_the_defect": "most", "chemical_potentials_from_elements_at_0_K_eV": {"Ga": 0.0, "Al": -1.96}, "in_equilibrium_with": ["the phases into which the crystal would decompose, in its place", "solid GaN from the Materials Project", "solid AlN from the Materials Project"]}}, "bader_charges": {"method": "Bader's partition of r²SCAN's density in our DFT code, on VASP's structures and spins, in units of e. They are usually much smaller than formal charges.", "by_the_cell's_charge": {"0": {"guest": 1.63, "atom_that_it_replaces": 2.5, "nearest_neighbours": [{"element": "N", "count": 4, "mean_charge": -2.2, "in_the_perfect_crystal": -2.42}]}}}, "second_code": {"method": "Our DFT code repeated the stable states in r²SCAN as single points on VASP's structures and spins, with its own PAW files and its own energies of the elements. It then searched each for a lower electronic state, with the spin free and the atoms held. The structures, the band edges, any change in a larger supercell and any hydrogen-like estimate are taken from the first calculation, so those aren't checked. For a localised carrier only the closed shell at its structure was repeated, since its energy is taken from that.", "formation_energy_from_the_elements_in_mid_gap": {"VASP_eV": 2.01, "dft_eV": 1.95, "difference_as_percent": -3.0}, "search_by_charge": {"0": "It found no state more than 0.05 eV lower."}}}, "HSE06": {"method": {"name": "HSE06 supercell at one k-point, with the atoms relaxed from where r²SCAN left them after a search in PBEsol, and corrected for its size, with r²SCAN's changes of energy in a larger supercell of 128 atoms", "program": "Our DFT code, after the semilocal runs in VASP 6.6.1, with our own scripts for the search, the relaxations and the size correction", "known_error": "As it's run here, against 18 measured levels of s and p elements on a site (13 in Si or Ge), this method was 0.08 eV off on average, or 9% of the gap (36% at worst), and mostly too high, where guessing mid-gap is 32% off. That passed our mark. The tests of the method as it's run here weren't blind: the calculation, and our rules for which values count, were refined after results on those cases had been seen, though nothing was fitted to them."}, "values": {"host_band_gap_eV": 5.35, "stable_charges": null, "transition_levels": [{"charges": "+1/0", "above_valence_band_eV": null, "below_conduction_band_eV": null}]}, "second_code": {"method": "For a random sample, VASP repeated this study in HSE06 with its own PAW files, from the same structures of r²SCAN's, which it relaxed. It shares the host's gap, the step from the supercell's k-point to the valence-band top, the permittivity and r²SCAN's changes in a larger supercell. It tried only the spins that r²SCAN had, and made no search for a lower state.", "formation_energy_from_the_elements_in_mid_gap": {"dft_eV": 1.88, "VASP_eV": 1.89, "difference_as_percent": 0.5}}}, "DD-RSH-CAM": {"method": {"name": "DD-RSH-CAM supercell at one k-point, with the atoms relaxed from where r²SCAN left them after a search in PBEsol, and corrected for its size, with r²SCAN's changes of energy in a larger supercell of 128 atoms", "program": "Our DFT code, after the semilocal runs in VASP 6.6.1, with our own scripts for the search, the relaxations and the size correction", "known_error": "As it's run here, against 16 measured levels of s and p elements on a site (13 in Si or Ge), this method was 0.10 eV off on average, or 10% of the gap (42% at worst), and mostly too high, where guessing mid-gap is 31% off. That passed our mark. It gave no value for 2 more. The tests of the method as it's run here weren't blind: the calculation, and our rules for which values count, were refined after results on those cases had been seen, though nothing was fitted to them."}, "values": {"host_band_gap_eV": 6.0, "stable_charges": null, "transition_levels": [{"charges": "+1/0", "above_valence_band_eV": null, "below_conduction_band_eV": null}]}, "second_code": {"method": "For a random sample, VASP repeated this study in DD-RSH-CAM with its own PAW files, from the same structures of r²SCAN's, which it relaxed. It shares the host's gap, the step from the supercell's k-point to the valence-band top, the permittivity and r²SCAN's changes in a larger supercell. It tried only the spins that r²SCAN had, and made no search for a lower state."}}}, "agreement": "This defect has settled charges or levels only in r²SCAN, so no other functional confirms them.", "formation_energy_from_the_elements_in_mid_gap": {"about": "The guest comes from its element at 0 K, and any atom that it replaces returns to its own, so no compound limits their chemical potentials. The Fermi level is in the middle of HSE06's gap, and each method has its own lowest charge there. The elements have r²SCAN's structures and magnetic orders in each method, but for weak moments and moves worth under 0.05 eV, and any change that r²SCAN found in a larger supercell is added in each. Unless it's noted otherwise, the r²SCAN and rev-vdW-DF2 values are VASP's, shifted by our DFT code's difference from it on single points in r²SCAN. The HSE06 value comes from the same code and supercells as its levels, with no dispersion forces. The rev-vdW-DF2 value comes from single points in VASP on r²SCAN's structures and spins, at each charge within 0.5 eV of the lowest in r²SCAN. HSE06's and rev-vdW-DF2's formation energies haven't been checked against measurements.", "r²SCAN": {"program": "VASP, shifted towards our DFT code", "charge": 0, "energy_eV": 1.95}, "HSE06": {"program": "our DFT code", "charge": 0, "energy_eV": 1.88, "by_charge_with_fermi_level_at_valence_band_top_eV": {"0": 1.88}}, "rev-vdW-DF2": {"program": "VASP, shifted towards our DFT code", "charge": 0, "energy_eV": 1.96}, "agreement": {"on_the_sign": "they agree", "spread_eV": 0.08, "spread_as_percent_of_the_mean_size": 4}}, "explaining_quantities": {"about": "These are for the first supercell, and the charges that came out stable, except those whose energy is only an estimate. Each functional relaxes from the last one's structure, and stops once it's predicted to gain under 8 meV more (16 in r²SCAN, after its first step), so distances may be a few hundredths of an Å off its own minimum, or still the last one's. One k-point can split bonds that should be equal, by as much as 6% for a soft centre in a narrow gap, and so a splitting of that size doesn't show a real distortion. A guest's move off its site may be false too. Orbitals are Kohn–Sham ones at the supercell's one k-point, which misses the band edges, and count from that functional's own valence-band top with no correction for the cell's charge, so they aren't transition levels. The nearest atoms needn't all be bonded.", "host_band_edges_on_r²SCAN's_structure_with_the_mean_potentials_aligned": {"r²SCAN": {"valence_band_top_eV": 0.0, "conduction_band_bottom_eV": 4.67}, "HSE06": {"valence_band_top_eV": -0.62, "conduction_band_bottom_eV": 4.72}}, "host_static_permittivity_in_r²SCAN_principal_values": [8.4, 8.5, 10.1], "r²SCAN": {"moments_and_shares": "within VASP's atomic spheres", "nearest_atoms_of_the_replaced_atom_Å": {"N": [1.87, 1.87, 1.93, 1.95]}, "by_charge": {"+1": {"is_settled": false, "nearest_atoms_Å": {"N": [1.92, 1.96, 1.97, 2.0]}, "guest_off_its_site_Å": 0.06, "largest_move_of_a_host_atom_Å": 0.13, "percent_of_the_trapped_carrier_on_the_guest": 1}, "0": {"no_atom_moved_in_this_functional": true, "nearest_atoms_Å": {"N": [1.94, 1.94, 1.99, 2.02]}, "guest_off_its_site_Å": 0.01, "largest_move_of_a_host_atom_Å": 0.08, "the_cell's_moment_μB": 0, "highest_filled_orbital": {"eV": 0.0, "percent_on_the_guest": 2}, "lowest_empty_orbital": {"eV": 5.22, "percent_on_the_guest": 4}}}}, "HSE06": {"moments_and_shares": "Hirshfeld's and Voronoi's, in our DFT code", "nearest_atoms_of_the_replaced_atom_Å": {"N": [1.88, 1.88, 1.93, 1.96]}, "by_charge": {"+1": {"is_settled": false, "nearest_atoms_Å": {"N": [1.92, 1.97, 1.96, 1.99]}, "guest_off_its_site_Å": 0.06, "largest_move_of_a_host_atom_Å": 0.14, "the_cell's_moment_μB": 1, "moment_on_the_guest_μB": 0.01, "highest_filled_orbital": {"eV": 0.0, "percent_on_the_guest": 1}, "lowest_empty_orbital": {"eV": 1.1, "percent_on_the_guest": 1}}, "0": {"is_settled": false, "nearest_atoms_Å": {"N": [1.92, 1.92, 1.98, 2.01]}, "guest_off_its_site_Å": 0.01, "largest_move_of_a_host_atom_Å": 0.07, "the_cell's_moment_μB": 0, "highest_filled_orbital": {"eV": -0.02, "percent_on_the_guest": 1}, "lowest_empty_orbital": {"eV": 6.08, "percent_on_the_guest": 2}}}}, "DD-RSH-CAM": {"moments_and_shares": "Hirshfeld's and Voronoi's, in our DFT code", "nearest_atoms_of_the_replaced_atom_Å": {"N": [1.87, 1.87, 1.94, 1.96]}, "by_charge": {"+1": {"is_settled": false, "nearest_atoms_Å": {"N": [1.93, 1.94, 1.98, 2.0]}, "guest_off_its_site_Å": 0.02, "largest_move_of_a_host_atom_Å": 0.14, "the_cell's_moment_μB": 1, "moment_on_the_guest_μB": 0.0, "highest_filled_orbital": {"eV": -0.02, "percent_on_the_guest": 1}, "lowest_empty_orbital": {"eV": 2.21, "percent_on_the_guest": 0}}, "0": {"is_settled": false, "nearest_atoms_Å": {"N": [1.93, 1.93, 1.98, 2.01]}, "guest_off_its_site_Å": 0.01, "largest_move_of_a_host_atom_Å": 0.07, "the_cell's_moment_μB": 0, "highest_filled_orbital": {"eV": -0.04, "percent_on_the_guest": 1}, "lowest_empty_orbital": {"eV": 6.91, "percent_on_the_guest": 4}}}}}, "structure": {"host": {"relaxed_in": "r²SCAN", "relaxed_by": "our DFT code", "cell": {"a": 10.037, "b": 6.322, "c": 7.426, "beta": 132.42}, "sites": [["Sc", "2a", 0, 0, 0], ["Al", "2a", 0.0914, 0, 0.6677], ["Al", "2a", 0.5068, 0, 0.0055], ["Al", "2a", 0.5827, 0, 0.6645], ["Al", "4b", 0.2545, 0.253, 0.5017], ["Al", "4b", 0.3413, 0.2476, 0.1728], ["N", "2a", 0.2063, 0, 1.0004], ["N", "2a", 0.2828, 0, 0.6684], ["N", "2a", 0.7005, 0, 0.0034], ["N", "2a", 0.7621, 0, 0.6476], ["N", "4b", 0.0329, 0.2643, 0.1804], ["N", "4b", 0.4455, 0.2523, 0.5034]], "starting_structure": "an ordered model of a disordered alloy, made by putting other elements into a structure from the Materials Project or the Crystallography Open Database and relaxing it with the learned potential PET-OMat"}, "defect_in_r²SCAN": {"supercell_vectors_Å": [[-5.012, 6.322, 5.48], [5.012, 6.322, -5.48], [-5.026, 6.322, -5.484]], "the_16_nearest_atoms_from_the_guest_by_charge_Å": {"+1, not settled": [["N", -0.67, -1.49, 1.0], ["N", -0.7, 1.48, 1.09], ["N", -0.61, 0.05, -1.87], ["N", 2.0, 0.04, 0.02], ["N", -3.03, 0.04, 0.0], ["Al", 2.46, 0.05, -1.86], ["Al", 2.51, -1.57, 0.95], ["Al", -2.52, 0.05, -1.83], ["Al", -2.55, -1.53, 0.94], ["Sc", -0.07, -3.14, -0.02], ["Al", -0.01, -1.56, 2.72], ["Al", 2.51, 1.65, 0.94], ["Al", -0.03, -1.55, -2.75], ["Sc", -0.1, 3.16, 0.02], ["Al", -0.03, 1.64, -2.74], ["Al", -2.6, 1.6, 0.96]], "0": [["N", -0.65, 1.53, 1.0], ["N", -0.65, -1.53, 1.0], ["N", -0.59, 0.0, -1.9], ["N", 2.02, 0.0, 0.0], ["N", -3.0, 0.0, -0.02], ["Al", 2.48, 0.0, -1.87], ["Al", -2.5, 0.0, -1.85], ["Al", -2.53, -1.57, 0.93], ["Al", -2.53, 1.57, 0.93], ["Al", 2.53, -1.6, 0.93], ["Al", 2.53, 1.61, 0.94], ["Al", -0.01, -1.56, 2.74], ["Al", -0.01, 1.57, 2.74], ["Sc", -0.04, 3.16, -0.02], ["Sc", -0.04, -3.16, -0.03], ["Al", -0.01, -1.6, -2.76]]}}}, "notes": {"on all the methods": ["Charges from +2 to −4 were calculated, in a supercell of 64 atoms whose images lie 9.8 Å apart. There, at one mean-value k-point, away from Γ, VASP relaxed 128 defect structures with PBEsol, and then, with r²SCAN, the best at each charge that the defect held. A relaxation stops, often at its first step in the second functional, once it is predicted to gain under 4 meV more in the first or 8 meV in the second (16 after its first step), and that gain is counted. One that runs out of steps may have up to 50 meV left. The size correction (after Kumagai and Oba) uses a static permittivity of 8.4 to 10.1 by axis. Of the structures in PBEsol, 20 began from random distortions on the reported site, at charges of 0, −1 and −2, and two of these came to no usable end. Where PBEsol left other forms near the best there, the lowest few were relaxed in r²SCAN too. Last, seven in PBEsol began from the best structure of a nearby charge. That stage found no clearly lower state that is counted. Each of three sites of Al had its own search through the charges. The numbers here are for the site Al2, on which the defect costs least in r²SCAN, to within 0.1 eV, in mid-gap. Of the five sites that Al has, only three were calculated.", "The levels on the other sites are only for information, and are from r²SCAN's energies in the first supercell, counted from HSE06's valence-band top. On Al1 it costs 0.01 eV more in mid-gap, and has (+1/0) at 0.36 eV. On Al4 it costs 0.08 eV more in mid-gap, and has (+1/0) at 0.41 eV.", "An electron that might trap itself beside it wasn't sought.", "Only the nearest neighbours are listed, so longer bonds may be left out.", "An element's sites are numbered in the order in which the structure lists them.", "Every value leaves out spin–orbit coupling, which in r²SCAN hardly changes the host's gap.", "The host was relaxed with its symmetry kept. On a coarser k-mesh that both codes took, VASP's gap with the supercell's PAW files differs from our DFT code's in HSE06 by −0.011 eV (−0.2%), and in DD-RSH-CAM by −0.051 eV (−0.8%). The conduction-band bottom is set by our DFT code's gap, so depths below it from VASP's cells would change by as much against VASP's own.", "DD-RSH-CAM's share of exact exchange comes from the electronic permittivity in r²SCAN, and wasn't made self-consistent. Fitted to the screening in the random-phase approximation on r²SCAN's bands, its inverse range is 1.42 Å⁻¹.", "The search can still miss a lower structure. In 91 settled defects of a random sample, twelve further random starting structures at each charge that they held lowered the least energy at some Fermi level by over 0.1 eV in 11, in r²SCAN's first supercell. The median of those falls was 0.4 eV (17% of the gap), and the largest 1.9 eV. Counting unstable charges too, 27 of 424 states fell by over 0.1 eV. This record's values include no such further random structures.", "To scale any error here, 0.1 eV is 1.9% of this crystal's gap in HSE06. The tests and other runs of ours that the methods' notes cite mostly used earlier builds of the programs."], "on r²SCAN": ["Aligned by the mean electrostatic potential, HSE06's valence-band top lies 0.62 eV below r²SCAN's, and its conduction-band bottom 0.05 eV above r²SCAN's, whose gap is 4.67 eV with the supercell's settings. Unless it is said below, a deep level stays put while those edges move, so its depth changes by that edge's shift.", "With r²SCAN, VASP also relaxed the states that are stable or nearly so in a larger supercell, of 128 atoms whose images lie 11.9 Å apart, and corrected them likewise. That changed their energies by +0.01 eV at +1 with the hole trapped, +0.03 eV at 0, +0.08 eV at −1 and +0.27 eV at −2. The results include those changes, while the structures and the relaxation that follows a capture are the first cell's. Any other charge takes the change of the nearest one that was repeated without a trapped carrier. Counting from the valence-band top, the first cell alone gave (+1/0) at 0.45 eV. Not all of that is settled.", "No negative state was found to be stable in the gap (though the crossing (0/−1) lies only 0.23 eV inside the conduction band).", "At a charge of 0, it has 4 N at 1.94 to 2.02 Å, where Al had 4 N at 1.87 to 1.95 Å. At a charge of +1 the defect has the localised hole. It is shared by two N, which close from 2.95 to 2.73 Å and hold 35% and 27% of its orbital.", "At a charge of −2 it or the atoms near it can rearrange, but the best such structure that was found misses being stable by 0.34 eV where it comes nearest: it has 4 N at 2.06 to 2.50 Å, where Al had 4 N at 1.87 to 1.95 Å, and lies 0.3 Å off the site.", "These energies put the crystal 84 meV per atom above its competing phases of other formulas, so it is taken as level with them, which narrows the chemical potentials' range or fixes them.", "The following capture's numbers are only for information, and aren't settled, since the energy of one of its two charges isn't. At a charge of +1 the defect can capture an electron from the conduction-band bottom, which frees 4.88 eV. The atoms then move, by 1.3 amu^½ Å in mass-weighted distance, and give 0.66 eV to phonons, so the emission peaks at 4.22 eV. Of that relaxation, 0.21 eV is the correction for the cell's size, mostly for the ions' polarisation beyond it. The motion and its forces are only those within the cell. By the forces that set off that motion, the phonons' mean energy is 73 meV, and so the Huang–Rhys factor is 9.0. That makes the band 0.51 eV wide at half its height in the cold, and 0.55 eV at 300 K. The two states' parabolas cross 6.8 eV up, which is the classical barrier to capture without light. Any error in HSE06's gap passes into these energies.", "A hole traps itself beside it by 0.47 eV, and in the perfect crystal by 0.40 eV, so the defect hardly binds it, and the energy and levels at a charge of +1 aren't counted.", "These numbers aren't settled, and are only for information. With the Fermi level at the valence-band top, the formation energy came out at 0.58 eV at a charge of +2 and −0.48 eV at +1. A localised carrier's energy is from an orbital of the distorted cell without it, and moves with its band edge from r²SCAN to HSE06. Counted from the valence-band top, the runs put the level (+1/0) at 0.47 eV.", "With the Fermi level at the valence-band top, the formation energy is 23.10 eV at a charge of −4. By these runs that charge is never stable, and in a larger cell the defect may not keep it.", "N₂ is taken as no richer than at 1000 K and 1 bar, and all else is at 0 K. No growth is in equilibrium with so unstable a crystal. When neutral it costs about nothing, so it mixes freely with the host.", "The size correction reaches 1.5 eV in the first supercell, so the energy at a charge of −3 is less sure. HSE06 often makes so wide a gap too narrow, by a few tenths of an eV or, in the widest, by over 2 eV, so levels may lie further from one edge or both than is given, and one just inside the true gap may be missed. The edges' error also passes into the formation energies of charged states, and of those with a shallow or localised carrier.", "The chemical potentials rest on energies at 0 K in r²SCAN, by our DFT code, of the elements, the host and any competing phases, each relaxed within its symmetry and searched for lower magnetic states in small cells. Those phases were picked from lists of known and predicted crystals by earlier calculations and learned potentials' estimates, so one may have been missed. Unmeasured cells that seem to be only the host with a little of the guest weren't counted.", "The formation energy depends only on the difference between the two chemical potentials, and other pairs may give the same."], "on HSE06": ["Our DFT code then relaxed the perfect cell and seven of the defect's structures in HSE06, on the same lattice. The perfect cell's atoms moved by up to 0.01 Å, which gained 0.01 eV, and the defect's structures were given the same moves beforehand. The valence-band top and the gap of 5.35 eV are HSE06's by our DFT code for the crystal's own cell, whose atoms were relaxed likewise, but on a k-mesh and with its symmetry kept. That hardly changed the gap.", "The study in r²SCAN has these doubts. A hole traps itself beside it by 0.47 eV, and in the perfect crystal by 0.40 eV, so the defect hardly binds it, and the energy and levels at a charge of +1 aren't counted. The hybrid started only from its structures, so a level beside a charge of +1 isn't settled here either.", "At each structure's end our DFT code searched for a lower electronic state, with the net spin free. The atoms were held in that search, so it can miss a state that is lower only once they have moved. For the states that count it found none more than 0.03 eV lower.", "With r²SCAN, VASP also relaxed the states that are stable or nearly so in a larger supercell, of 128 atoms whose images lie 11.9 Å apart, and corrected them likewise. That changed their energies by +0.01 eV at +1, +0.03 eV at 0, +0.08 eV at −1 and +0.27 eV at −2. HSE06 wasn't run in that cell, and its energies at those charges are given the same changes. Any other charge takes the change of the nearest one that was repeated without a trapped carrier. Where its own hole is spread and not trapped, that state takes the change of the one without it.", "As the Fermi level rises through the gap, the defect's charge seems to go from +1 to 0. (+1/0) isn't settled, and came out 0.17 eV above the valence-band top and 5.18 eV below the conduction-band bottom. No negative state was found to be stable in the gap (though the crossing (0/−1) lies only 0.26 eV inside the conduction band).", "Counting from the valence-band top, the study from r²SCAN's energies, in the same gap, has (+1/0) at 0.47 eV. That study's energy at a charge of +1 isn't plain r²SCAN's, whose self-interaction tends to spread a carrier. The trapped hole's energy is taken from its orbital, as calculated in the same structure without that carrier. Not all of that study's levels are settled.", "At a charge of 0, it has 4 N at 1.92 to 2.01 Å, where Al had 4 N at 1.88 to 1.95 Å. At a charge of +1, with one unpaired electron and 73% of the atoms' spin on two N, it has 4 N at 1.92 to 1.99 Å, where Al had 4 N at 1.88 to 1.95 Å.", "At a charge of −2 it can rearrange, but the best such structure that was found misses being stable by 0.27 eV where it comes nearest: it has 3 N at 2.05 to 2.21 Å, where Al had 4 N at 1.88 to 1.95 Å (of which 1 N is now 2.53 Å away), and lies 0.3 Å off the site.", "The defect's own relaxation in HSE06 gained 0.01 eV at +2, 0.01 eV at +1, 0.01 eV at 0, 0.01 eV at −1, 0.01 eV at −2, 0.01 eV at −3 and 0.02 eV at −4. With self-interaction taken out, the study in r²SCAN traps a hole 0.47 eV from the valence-band top, at a charge of +1. Methods can differ by half an eV or more on such a carrier, even on one structure.", "The following capture's numbers are only for information, and aren't settled, since its level isn't. At a charge of +1 the defect can capture an electron from the conduction-band bottom, which frees 5.18 eV. The atoms then move, by 1.4 amu^½ Å in mass-weighted distance, and give 0.75 eV to phonons, so the emission peaks at 4.43 eV. Of that relaxation, 0.19 eV is the correction for the cell's size, mostly for the ions' polarisation beyond it. The motion and its forces are only those within the cell. By the forces that set off that motion, the phonons' mean energy is 73 meV, and so the Huang–Rhys factor is 10. That makes the band 0.55 eV wide at half its height in the cold, and 0.58 eV at 300 K. The two states' parabolas cross 6.5 eV up, which is the classical barrier to capture without light. Any error in HSE06's gap passes into these energies.", "HSE06 often makes so wide a gap too narrow, by a few tenths of an eV or, in the widest, by over 2 eV, so levels may lie further from one edge or both than is given, and one just inside the true gap may be missed.", "The search can miss holes that are trapped on separate anions, and the hybrid was given a further start for them only where its notes say so, on one choice of atoms. So a state with several holes may lie lower than any here, by some tenths of an eV or more, which would move or add levels on the valence band's side."], "on DD-RSH-CAM": ["Our DFT code then relaxed the perfect cell and eight of the defect's structures in DD-RSH-CAM, on the same lattice. The perfect cell's atoms moved by up to 0.01 Å, which gained 0.01 eV, and the defect's structures were given the same moves beforehand. The valence-band top and the gap of 6.00 eV are DD-RSH-CAM's by our DFT code for the crystal's own cell, whose atoms were relaxed likewise, but on a k-mesh and with its symmetry kept. That hardly changed the gap. DD-RSH-CAM's share of exact exchange falls from 100% at short range to 22% at long range, which is the inverse of the crystal's electronic permittivity, and is half way between at 0.3 Å.", "The study in r²SCAN has these doubts. A hole traps itself beside it by 0.47 eV, and in the perfect crystal by 0.40 eV, so the defect hardly binds it, and the energy and levels at a charge of +1 aren't counted. The hybrid started only from its structures, so a level beside a charge of +1 isn't settled here either.", "At each structure's end our DFT code searched for a lower electronic state, with the net spin free. The atoms were held in that search, so it can miss a state that is lower only once they have moved. For the states that count it found none more than 0.03 eV lower.", "With r²SCAN, VASP also relaxed the states that are stable or nearly so in a larger supercell, of 128 atoms whose images lie 11.9 Å apart, and corrected them likewise. That changed their energies by +0.01 eV at +1, +0.03 eV at 0, +0.08 eV at −1 and +0.27 eV at −2. DD-RSH-CAM wasn't run in that cell, and its energies at those charges are given the same changes. Any other charge takes the change of the nearest one that was repeated without a trapped carrier. Where its own hole is spread and not trapped, that state takes the change of the one without it.", "As the Fermi level rises through the gap, the defect's charge seems to go from +1 to 0. (+1/0) isn't settled, and came out 0.69 eV above the valence-band top and 5.31 eV below the conduction-band bottom. No negative state was found to be stable in the gap (though the crossing (0/−2) lies only 0.06 eV inside the conduction band).", "Counting from the valence-band top, the study from r²SCAN's energies, in HSE06's gap of 5.3 eV, has (+1/0) at 0.47 eV. That puts (+1/0) 4.88 eV below HSE06's conduction-band bottom. That study's energy at a charge of +1 isn't plain r²SCAN's, whose self-interaction tends to spread a carrier. The trapped hole's energy is taken from its orbital, as calculated in the same structure without that carrier. Not all of that study's levels are settled.", "At a charge of 0, it has 4 N at 1.93 to 2.01 Å, where Al had 4 N at 1.87 to 1.96 Å. At a charge of +1, with one unpaired electron and 62% of the atoms' spin on one N, it has 4 N at 1.93 to 2.00 Å, where Al had 4 N at 1.87 to 1.96 Å.", "At a charge of −2 it can rearrange, but the best such structure that was found misses being stable by 0.13 eV where it comes nearest: it has 3 N at 2.04 to 2.18 Å, where Al had 4 N at 1.87 to 1.96 Å (of which 1 N is now 2.58 Å away), and lies 0.3 Å off the site.", "The defect's own relaxation in DD-RSH-CAM gained 0.01 eV at +2, 0.05 eV at +1, 0.01 eV at 0, 0.01 eV at −1, 0.03 eV at −2, 0.03 eV at −3 and 0.03 eV at −4. With self-interaction taken out, the study in r²SCAN traps a hole 0.47 eV from the valence-band top, at a charge of +1. Methods can differ by half an eV or more on such a carrier, even on one structure.", "The following capture's numbers are only for information, and aren't settled, since its level isn't. At a charge of +1 the defect can capture an electron from the conduction-band bottom, which frees 5.31 eV. The atoms then move, by 1.3 amu^½ Å in mass-weighted distance, and give 0.77 eV to phonons, so the emission peaks at 4.54 eV. Of that relaxation, 0.18 eV is the correction for the cell's size, mostly for the ions' polarisation beyond it. The motion and its forces are only those within the cell. By the forces that set off that motion, the phonons' mean energy is 75 meV, and so the Huang–Rhys factor is 10. That makes the band 0.56 eV wide at half its height in the cold, and 0.60 eV at 300 K. The two states' parabolas cross 6.7 eV up, which is the classical barrier to capture without light. Any error in DD-RSH-CAM's gap passes into these energies.", "The search can miss holes that are trapped on separate anions, and the hybrid was given a further start for them only where its notes say so, on one choice of atoms. So a state with several holes may lie lower than any here, by some tenths of an eV or more, which would move or add levels on the valence band's side."]}, "run_times": ["HSE06 single point, with a search for lower states, in our DFT code, 2 runs (64 atoms): 80 to 113 s each on 8 vCPUs (AMD EPYC, Intel Xeon).", "HSE06 relaxation, with a search for lower states, in our DFT code, 8 runs (64 atoms): 65 to 957 s each on 8 vCPUs (AMD EPYC, Intel Xeon).", "HSE06 band edges of the host in our DFT code (16 atoms): 15 s on 16 vCPUs (AMD EPYC).", "HSE06 relaxation of the host's own cell in our DFT code (16 atoms): 73 s on 8 vCPUs (Intel Xeon).", "HSE06 band edges of the host in our DFT code (16 atoms): 43 s on 8 vCPUs (AMD EPYC).", "DD-RSH-CAM single point, with a search for lower states, in our DFT code, 2 runs (64 atoms): 111 to 198 s each on 8 vCPUs (AMD EPYC, Intel Xeon).", "DD-RSH-CAM relaxation, with a search for lower states, in our DFT code, 9 runs (64 atoms): 95 to 1,758 s each on 8 vCPUs (AMD EPYC, Intel Xeon).", "DD-RSH-CAM band edges of the host in our DFT code (16 atoms): 23 s on 16 vCPUs (AMD EPYC).", "DD-RSH-CAM relaxation of the host's own cell in our DFT code (16 atoms): 127 s on 8 vCPUs (Intel Xeon).", "DD-RSH-CAM band edges of the host in our DFT code (16 atoms): 192 s on 8 vCPUs (Intel Xeon).", "HSE06 single point of a reference in our DFT code, 2 runs (1 to 4 atoms): 12 to 38 s each on 8 vCPUs (AMD EPYC).", "r²SCAN single point, with a search for lower states, in our DFT code, 3 runs (64 atoms): 20 to 48 s each on 8 vCPUs (AMD EPYC, Intel Xeon).", "r²SCAN single point of a reference in our DFT code, 2 runs (1 to 4 atoms): 3 to 4 s each on 8 vCPUs (AMD EPYC)."]}